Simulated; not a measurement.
{"formula": "NbCrB2", "space_group": "Amm2", "property": "orbital make-up of the electronic states", "method": {"name": "r²SCAN, with Löwdin's projections of the states", "program": "our DFT code", "known_error": "In our tests on 61 crystals, our DFT code and VASP agreed within 0.05 eV on a centre and 1 point on a share nine times in ten, but another choice of orbitals often changes a share by 10 to 60% of itself, and typically moves a centre by 0.1 eV, or by 0.3 for an early metal's d and 0.7 for a metal's p."}, "notes": ["Our DFT code projects the states on free atoms' orbitals, made orthogonal by Löwdin's method, and our own script averages over energy, so counts and shares are approximate.", "A shell's centre is the mean energy of the middle 80% of its filled states, over all its element's atoms, and its marks are the means around their 10% and 90% points. Its count includes its share of the bonds, so a formally empty shell has one too.", "Energies are from the Fermi level, and states are counted down to −17 eV. A shell may have gaps between its marks, so its centre is a mean and needn't be a level. Weight in a distant band can pull a mark far out, and the centre too.", "Densities of states are of both spins, and are converged to about 5%, except beside narrow peaks and in dips. Those at the Fermi level are averaged over about 0.1 eV, so beside a steep edge they take in its tail.", "The rest of the states lies in shells that aren't named, such as most elements' outer s, or in no orbital, as between the atoms. Most metals' empty p shells aren't projected on, so their neighbours' counts and shares take in part of that weight.", "The remaining notes are on the crystal's structure and ground state.", "r²SCAN puts the magnetic metals Cr, Fe and Co too low in energy beside many of their compounds, so one that has been made can seem unstable, most of all where that element is among its competing phases."], "caution": "The crystal's structure or ground state is in some doubt; see the notes after the results.", "values": {"filled_shells": {"Nb 4d": {"electrons_per_atom": 4.1, "centre_eV": -3.62, "lower_mark_eV": -7.9, "upper_mark_eV": -1.0}, "Cr 3d": {"electrons_per_atom": 5.1, "centre_eV": -2.53, "lower_mark_eV": -5.7, "upper_mark_eV": -0.6}, "B 2p": {"electrons_per_atom": 2.5, "centre_eV": -4.91, "lower_mark_eV": -9.2, "upper_mark_eV": -2.5}}, "states_at_the_fermi_level_per_eV_per_atom": 0.51, "mean_states_per_eV_per_atom_in_ranges_from_the_fermi_level": {"−1.5 to 0 eV": 0.33, "−0.3 to 0 eV": 0.44, "0 to 0.3 eV": 0.51, "0 to 1.5 eV": 0.72}, "shares_at_the_fermi_level_percent": {"Cr 3d": 59, "Nb 4d": 29, "B 2p": 10, "the rest": 2}, "states_at_the_fermi_level_per_eV_per_atom_of_its_element": {"Nb 4d": 0.59, "Cr 3d": 1.19, "B 2p": 0.099}}, "structure": {"cell": {"a": 3.032, "b": 3.127, "c": 8.344}, "sites": [["Nb", "2a", 0, 0, 0], ["Cr", "2b", 0.5, 0, 0.2909], ["B", "2a", 0, 0, 0.7141], ["B", "2b", 0.5, 0, 0.5988]], "relaxed_in": "r²SCAN", "starting_structure": "a guess, made by putting other elements into another crystal's structure, and relaxing or resizing it with learned potentials"}, "ground_state": {"method": "r²SCAN", "program": "our DFT code", "energy_above_hull_meV_per_atom": 97, "magnetic_order": "antiferromagnetic", "kind_of_order_is_decided_in_this_method": false}, "notes_on_the_results": {"notes": ["Within 1.5 eV of the Fermi level the density of states, per eV and atom and averaged over about 0.1 eV, is highest (1.01) at +0.80 eV. Within 1.5 eV of the Fermi level it is lowest (0.19) at −0.85 eV.", "The remaining notes are on the crystal's structure and ground state.", "The magnetic order is undecided, since the lowest states are too close to rank with confidence. DFT often gives a metal weak moments that the real one lacks, so this one's may not be real."]}, "run_times": {"this_property": ["Our DFT code, r²SCAN single point with density of states, 2 runs (8 atoms, 3,872-point k-mesh for the density of states, spin-polarised): 4.1 min (648 k-points) and 6.5 min (2,106 k-points) on 16 vCPUs (Intel Xeon)."]}}